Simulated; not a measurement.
{"material": "amorphous B₅₀Y₃₂Al₁₈ oxynitride with 20% N", "nominal_atomic_percent": {"Al": 7.62, "B": 21.15, "N": 11.54, "O": 46.15, "Y": 13.54}, "how_its_cells_were_made": "The learned potential PET-MAD-S 1.6 cooled 6 melts of about 104 atoms (starting temperature 3600 to 3700 K) at 99 to 100 K/ps, with its pressure corrected to DFT's, to 45% of their starting temperature, and then to 300 K in a few ps. VASP, in r²SCAN+rVV10 without spin, then relaxed each glass's atoms and volume at 0 K. Springs kept the hot anions from pairing. So fast a quench leaves more disorder than a real glass has, and the composition may really crystallise or unmix.", "cell": "Number 3 of 6. One cell's values scatter about the glass's.", "atoms_in_the_cell": {"Al": 8, "B": 22, "N": 12, "O": 48, "Y": 14}, "structure": {"method": "A learned potential's quench, last relaxed in r²SCAN+rVV10 by our DFT code.", "cubic_cell_side_angstrom": 10.591, "positions_angstrom": {"Al": [[7.22, 3.32, 8.13], [4.67, 10.08, 6.97], [0.17, 9.75, 2.87], [0.36, 4.93, 0.42], [7.16, 6.35, 7.61], [9.91, 2.12, 9.5], [4.32, 2.08, 7.65], [4.87, 0.14, 4.01]], "B": [[5.14, 5.31, 1.94], [3.15, 4.19, 1.13], [0.31, 1.92, 4.18], [2.19, 8.21, 1.75], [4.88, 8.36, 9.27], [9.73, 6.79, 2.22], [4.77, 2.85, 2.58], [2.76, 10.46, 2.21], [2.12, 2.68, 9.22], [7.31, 6.12, 2.85], [6.49, 2.66, 10.54], [5.45, 0.27, 9.58], [9.27, 10.51, 10.47], [1.28, 7.29, 10.21], [3.17, 1.81, 0.91], [8.43, 0.12, 4.02], [6.66, 1.95, 4.18], [3.07, 7.56, 7.43], [7.04, 0.11, 5.9], [0.15, 10.02, 8.24], [6.82, 3.87, 2.19], [3.11, 4.92, 5.03]], "N": [[6.13, 1.31, 10.21], [5.67, 9.43, 9.8], [1.72, 9.61, 1.64], [3.17, 3.23, 8.47], [5.4, 1.76, 3.22], [5.99, 6.41, 2.07], [10.26, 0.14, 9.43], [8.35, 7.09, 2.38], [7.11, 2.85, 1.25], [3.57, 2.9, 1.69], [5.46, 4.12, 2.69], [8.26, 10.28, 5.36]], "O": [[1.94, 7.24, 0.81], [10.04, 3.47, 0.13], [8.55, 2.3, 8.47], [0.24, 1.1, 3.07], [7.03, 6.3, 4.34], [5.49, 5.87, 7.38], [6.45, 10.25, 7.08], [4.48, 9.4, 5.3], [2.0, 4.36, 0.5], [4.06, 8.53, 7.97], [4.05, 5.25, 1.06], [2.26, 7.98, 6.4], [2.32, 1.87, 10.4], [1.48, 8.28, 9.33], [5.8, 9.57, 2.92], [0.03, 7.81, 2.56], [0.42, 6.26, 9.84], [10.12, 6.65, 5.32], [7.84, 4.69, 2.63], [10.1, 8.95, 7.65], [7.71, 7.67, 6.63], [3.54, 0.49, 1.18], [5.78, 2.88, 7.22], [3.92, 5.97, 4.67], [1.38, 10.45, 7.79], [4.88, 7.18, 9.86], [3.72, 0.95, 6.43], [2.99, 7.84, 2.8], [7.16, 3.12, 4.75], [7.87, 1.28, 3.46], [8.97, 9.86, 3.07], [10.21, 3.12, 4.13], [6.33, 3.78, 9.67], [0.87, 2.6, 8.7], [0.63, 9.2, 4.49], [9.1, 1.01, 0.69], [10.59, 4.72, 7.03], [8.38, 9.47, 10.59], [7.68, 7.06, 9.14], [1.75, 5.0, 4.93], [2.79, 6.37, 7.98], [10.32, 5.55, 1.93], [3.09, 0.07, 3.49], [7.75, 4.73, 7.11], [3.63, 3.8, 5.61], [4.37, 0.51, 8.68], [1.01, 1.63, 5.32], [6.18, 0.92, 5.17]], "Y": [[5.02, 7.68, 3.79], [2.04, 10.28, 5.64], [1.58, 3.36, 6.62], [6.89, 0.46, 1.55], [6.97, 7.69, 0.47], [1.43, 7.09, 4.26], [2.24, 10.23, 9.84], [8.65, 8.07, 4.63], [4.39, 5.15, 9.06], [8.01, 9.13, 8.23], [0.43, 6.79, 7.54], [9.15, 4.62, 5.38], [9.29, 2.8, 2.07], [5.72, 4.53, 5.53]]}}, "density": {"method": "The volume that VASP's r²SCAN+rVV10 gave after the learned potential's quench.", "known_error": "It was 4% from the measured density (root mean square) in 45 oxide glasses and dense films.", "g_per_cm3": 3.68}, "thermal_conductivity": {"method": "Calculated by the harmonic theory of Allen and Feldman, in r²SCAN+rVV10 without spin, by our plane-wave PAW DFT code. That relaxed the cell's atoms again at its volume, to 0.003 eV/Å, and found its force constants by perturbation theory, at 500 eV and Γ. They were interpolated to 4×4×4 wavevectors, with the long-ranged forces of the Born charges. A mode's diffusivity sums its couplings to the others by the heat flux, and we gave that sum's delta function a Gaussian's standard deviation of 1.5 meV, which is four spacings of the lower half of the modes. The modes have Bose–Einstein statistics, and the structure is frozen at every temperature. Anharmonicity, the long free paths of sound waves, any electrons' heat and a film's interfaces are left out.", "known_error": "It usually reads low, and it failed its check on films. For about 55 bulk oxide glasses at room temperature, it gave a median 0.8 of the measured value, and 0.65 to 1.1 for eight in ten. About a quarter of those were measured as diffusivities, which we multiplied by our own heat capacities. For 19 oxide and nitride films the median was 0.8 too, but that range was 0.5 to 1.6, and it predicted the changes between one laboratory's films no better than assuming none. In–Zn and In–Ga–Zn oxides read 0.45 to 0.75, and no oxide of Hf or Zr could be checked. Other temperatures are nearly unchecked, and the cold values can be much lower still, as Si₃N₄'s was at 100 K.", "at_300_k_w_per_m_k": 0.776, "along_x_y_and_z_at_300_k_w_per_m_k": [0.743, 0.881, 0.705], "by_temperature_w_per_m_k": {"100 K": 0.397, "150 K": 0.545, "200 K": 0.648, "250 K": 0.722, "300 K": 0.776, "400 K": 0.85, "500 K": 0.896, "600 K": 0.926}}, "dielectric_response": {"method": "Perturbation theory in r²SCAN+rVV10 by our DFT code, on a shifted 2×2×2 mesh, with the ions' part from the harmonic modes at Γ. One soft mode can dominate that part in a cell.", "known_error": "These weren't themselves checked against measurements. In 356 oxide cells both constants were a median 2% above those of a method in VASP, whose static constant erred by about 25% against measured oxides. That one was 1.6 to 1.8 times too high for five of nine films with much La or Zr, and only 0.4 to 0.6 of the four highest measured constants, those of Nb₂O₅, SrTa₂O₆, LaLuO₃ and a bismuth borate.", "electronic_dielectric_constant": 3.36, "static_dielectric_constant": 11.1, "mean_born_charges_e": {"Al": 2.83, "B": 2.15, "N": -2.2, "O": -1.98, "Y": 3.7}}, "run_times": ["r²SCAN+rVV10 relaxation, perturbation theory with a field and Allen–Feldman sums in our DFT code (104 atoms): 466 s on 16 vCPUs (Intel Xeon)."]}